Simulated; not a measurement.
{"formula": "Mo3Pd2N", "space_group": "P4_132", "property": "dilute substitutional solute", "of": {"solute": "Nb"}, "method": {"name": "r²SCAN supercell, relaxed in a fixed cell and corrected for its strain", "program": "dft", "known_error": "In pure non-magnetic metals, plain r²SCAN missed 22 measured heats of solution by 0.13 eV on average and up to 0.5, 32 changes of volume by 0.6 Å³ and up to 3.8, with transition metals' the worst, and 18 bindings with a vacancy by 0.07 eV and up to 0.2, and all three heats at saturation were 0.3 to 0.7 eV too high; no compound was checked."}, "notes": ["One atom of Nb took the place of one of Mo or Pd or N in a supercell of 48 atoms that repeats every 9.6 Å, and the atoms were relaxed in the fixed cell. Each of three unlike sites was calculated."], "structure": {"cell": {"a": 6.823}, "sites": [["Mo", "12d", 0.125, 0.2019, 0.4519], ["Pd", "8c", 0.0601, 0.0601, 0.0601], ["N", "4a", 0.375, 0.375, 0.375]], "relaxed_in": "r²SCAN", "starting_structure": "a measured one from the Crystallography Open Database"}, "values": {"replaces": "Mo", "heat_of_solution_from_its_element_eV": -1.03, "chemical_potential_of_the_replaced_atom_for_that_heat_from_its_element_eV": -0.08, "heat_of_solution_at_saturation_eV": 0.6, "change_of_volume_Å3_per_solute_atom": 2.1}, "ground_state": {"method": "r²SCAN", "program": "dft", "energy_above_hull_meV_per_atom": 0, "magnetic_order": "none"}, "notes_on_the_results": {"notes": ["Its heat of solution on Mo is −1.03 eV, counted from bcc Nb (space group Im-3m), so dissolving it gives off heat. That is for the growth of the host that favours the solute most, with a chemical potential, counted from the element at 0 K, of −0.08 eV for Mo, in equilibrium with N₂ gas at 1000 K and 1 bar and solid MoPd₂ from the Materials Project. The heat would be 0.59 eV on Pd and 5.32 eV on N, in the growth that favours each. So those differences needn't be site preferences. The Nb prefers the site of Mo to that of Pd by 1.70 eV where the host is grown poorest in Mo, the site of Mo to that of Pd by 1.53 eV where it is poorest in Pd, and the site of Mo to that of Pd by 1.58 eV where it is poorest in N. At saturation the heat on Mo is 0.60 eV, with chemical potentials, counted from the elements at 0 K, of −1.55 eV for Nb and 0.00 eV for Mo, in equilibrium with elemental Mo, solid NbPd₈ from OQMD and solid NbMoN (structure by analogy). That heat depends on how stable solid NbPd₈ and solid NbMoN really are, for which only a predicted structure was used. The higher the heat at saturation, the less dissolves.", "With the Nb on Mo, relaxing moves the nearest atoms: 2 N by 0.03 Å outwards. The Nb stays on the site, and as nearest neighbours has 2 N at 2.17 Å. By the cell's stress and the host's bulk modulus, each atom of Nb would swell the crystal by 2.1 Å³, or 16% of a mean atom's volume. The Nb has next to no moment.", "On Pd the Nb would change the volume by +4.9 Å³, and has 3 Pd at 2.53 Å and 9 Mo at 2.79 to 2.98 Å. On N it would change the volume by +20.5 Å³, and has 6 Mo at 2.43 Å.", "No site between the atoms was calculated. Each cell was relaxed again after the Nb had been pushed 0.3 Å off its place, so that no symmetry could hold it. That gained no more than 0.02 eV. A lower form may still have been missed. Zero-point motion and the entropy of vibrations are left out."]}, "run_times": {"this_property": ["Choice of a supercell: 2 s on 16 vCPUs (AMD EPYC).", "r²SCAN single point, 9 runs: from 16 s (24 atoms, 432 k-points) to 1.9 min (48 atoms, 6×6×6 k-mesh) on 16 vCPUs (AMD EPYC), summing to 7.2 min.", "r²SCAN relaxation in a fixed cell, 9 runs (48 atoms, 3×3×3 k-mesh): from 24 s (4 steps) to 69 s (6 steps) on 16 vCPUs (AMD EPYC), summing to 6.1 min.", "Together these used 3.5 vCPU-hours.", "Its runs, timed or not, include those on the perfect crystal, but not any shared ones behind its elements' energies and its competing phases."]}}